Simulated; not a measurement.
{"formula": "NiS", "space_group": "R3m", "property": "relaxed structure and ground state", "method": {"name": "PBEsol", "program": "dft", "in_general": "The crystal is relaxed with density functional theory in a plane-wave PAW code, using PBEsol, a GGA functional, with spin. DFT starts from a learned potential's guess (PET-MAD or PET-OMat) where that lies near the starting structure, and from the starting structure too where the guess goes far. A few collinear magnetic orders are tried wherever a moment survives, and the relaxation keeps the starting symmetry unless such an order lowers it. All this is at 0 K, for perfectly ordered crystals, without zero-point energy, spin–orbit coupling, a Hubbard U or long-range dispersion forces."}, "values": {"volume_Å3_per_atom": 13.18, "density_g_per_cm3": 5.72, "formation_energy_eV_per_atom": -0.47, "band_gap_eV": 0.0, "magnetic_order": "none"}, "structure": {"cell": {"a": 9.405, "c": 3.097}, "sites": [["Ni", "9b", 0.0882, 0.9118, 0], ["S", "9b", 0.221, 0.779, 0.1453]], "relaxed_in": "PBEsol", "starting_structure": "a measured one from the Crystallography Open Database", "before_relaxation": {"space_group": "R3m", "cell": {"a": 9.607, "c": 3.143}, "sites": [["Ni", "9b", 0.0877, 0.9123, 0], ["S", "9b", 0.2211, 0.7789, 0.1421]]}}, "measured": ["Measured at an unlisted temperature: a = 9.607 Å and c = 3.143 Å (Grice and Ferguson, The Canadian Mineralogist 12, 248, 1974; COD 9004078). The relaxed volume is 5.6% smaller. In the measured cell, the relaxed fractional coordinates put every atom within 0.01 Å of its measured place."], "notes_on_the_results": {"notes": ["Relaxed NiS: space group R3m, 6 atoms in the primitive cell, 13.18 Å³ per atom, 5.72 g/cm³", "Neighbours: Ni has 5 S (1 at 2.21, 2 at 2.23 and 2 at 2.32 Å) and 2 Ni at 2.49 Å. S has 5 Ni (1 at 2.21, 2 at 2.23 and 2 at 2.32 Å).", "Formation energy: −0.470 eV per atom, from ferromagnetic fcc Ni (space group Fm-3m) and orthorhombic S₈ (space group Fddd).", "Magnetism: no moments. No lower state came from starting with parallel or opposed spins.", "Band gap (PBEsol): none, so it is a metal. The density of states at the Fermi level, averaged over about 0.1 eV, is 0.46 per eV per atom."]}, "run_times": {"this_calculation": ["PBEsol single point, 10 runs: from 4 s (6 atoms, 432 k-points, light settings) to 16 s (12 atoms, 216 k-points, spin-polarised, light settings) on 4 vCPUs (AMD EPYC), summing to 97 s.", "PBEsol relaxation (6 atoms, 540 k-points, 5 steps): 9 s on 4 vCPUs (AMD EPYC).", "PBEsol single point with band energies (6 atoms, 686 k-points, bands at 333 k-points): 20 s on 4 vCPUs (AMD EPYC).", "Together these used 8.4 vCPU-minutes."]}}